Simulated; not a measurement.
{"formula": "Ba3SrSn4O12", "space_group": "Pmmm", "property": "large polarons", "method": {"name": "r²SCAN, by Fröhlich's model and Feynman's solution of it, from the band masses, the Born charges and the vibrations at Γ", "program": "dft", "known_error": "In our tests on six simple semiconductors and halides, the electrons' coupling lay within 20% of the value that follows from measurements in five (listed by Devreese, arXiv:cond-mat/0004497) and was half of it in CuCl (whose measured phonon we took from memory), and holes, edges of d or f bands and compounds of Pb, Bi or Po weren't tested."}, "notes": ["Spin–orbit coupling is left out. Where an edge is made of the levels of Sn, other than s levels, it can change that carrier's mass severalfold, and the other values change with the mass.", "Masses are in electron masses, at the polar phonons' energy from each band edge, and α is the Fröhlich coupling. The model leaves out short-range forces, which can trap a carrier whatever its α.", "The remaining notes are on the crystal's structure and ground state.", "The gap of an oxide of Zn, Cd, In or tetravalent Sn in r²SCAN is often half the real one."], "structure": {"cell": {"a": 4.112, "b": 5.82, "c": 11.631}, "sites": [["Ba", "1a", 0, 0, 0], ["Ba", "2r", 0, 0.5, 0.2518], ["Sr", "1c", 0, 0, 0.5], ["Sn", "1f", 0.5, 0.5, 0], ["Sn", "1h", 0.5, 0.5, 0.5], ["Sn", "2s", 0.5, 0, 0.2521], ["O", "1e", 0, 0.5, 0], ["O", "1g", 0, 0.5, 0.5], ["O", "2q", 0, 0, 0.2552], ["O", "4v", 0.5, 0.2458, 0.378], ["O", "4v", 0.5, 0.2498, 0.1258]], "relaxed_in": "r²SCAN", "starting_structure": "a calculated one from the Materials Project"}, "values": {"electron_frohlich_coupling": 1.45, "electron_polaron_binding_meV": 79, "electron_polaron_mass_m_e": 0.27, "hole_frohlich_coupling": 4.57, "hole_polaron_binding_meV": 260, "hole_polaron_mass_m_e": null, "mean_longitudinal_polar_phonon_meV": 53}, "ground_state": {"method": "r²SCAN", "program": "dft", "energy_above_hull_meV_per_atom": 10, "magnetic_order": "none"}, "notes_on_the_results": {"notes": ["ε∞ is 4.22 and ε₀ is 22.9, and 1/ε∞ − 1/ε₀, as a mean over directions, is 0.193. The longitudinal polar modes that screen most lie between 18 and 91 meV. One mean stands for them only roughly.", "Electrons: the conductivity mass is 0.21, and α uses ⟨√m⟩² = 0.20. Summed over the polar modes, α is 1.45, and with a mean phonon of 53 meV the length √(ħ/2mω) is 18.7 Å. The polaron is bound by 78.5 meV, and its mass is 0.27.", "Holes: the conductivity mass is 1.9, and α uses ⟨√m⟩² = 2.0, over 3 bands. Summed over the polar modes, α is 4.57, and with a mean phonon of 53 meV the length √(ħ/2mω) is 5.9 Å. The polaron is bound by 260 meV, and its mass is 6.5. The bands' mixing, which is left out, would make the polaron heavier. By direction and band, the masses run from about 0.73 to 21 or more, so one mass stands for them only roughly. So heavy a carrier, with so short a length, may really be a small polaron, which this model doesn't describe. Many carriers would lie further from the edge than the band was followed, so the conductivity mass and the polaron's mass are rough. The band is no ellipsoid, and by a rough estimate its warping could change the polaron's mass by over a fifth. So the polaron's mass counts as no value.", "Each band within 0.12 eV of an edge is calculated out to 0.4 Å⁻¹ from it, and interpolated smoothly between the calculated directions. The conductivity mass is from the carriers' mean squared speed in those bands, by Boltzmann's weights. Their kT is set to two fifths of the phonons' energy, so that a parabolic band's current would be carried at that energy.", "For the coupling and the range of masses, a band is taken as a parabola in each direction, which understates α and the polaron's mass where it flattens further out. Where it doesn't reach the phonons' energy, the parabola is fitted where it comes nearest to that, and is rough. In the coupling, a split-off band counts by its Boltzmann factor at 300 K, or is left out if it's over 0.04 eV away and flat in some direction. A polaron's mass is the conductivity mass times the factor that Feynman's whole solution gives for the ellipsoid that best fits its band."]}, "run_times": {"this_property": ["r²SCAN DFPT Γ-point phonons, permittivity and Born charges with their ground state (20 atoms, 60 k-points, further k-points of its own for the field's response): 2.2 min on 16 vCPUs (Intel Xeon).", "r²SCAN single point with band energies, 2 runs (20 atoms, 32 k-points, bands at 56 k-points): 10 to 14 s each on 16 vCPUs.", "r²SCAN single point with band energies, 2 runs (20 atoms, 32 k-points, bands at 6 k-points): 14 to 27 s each on 4 vCPUs.", "Together these used 45 vCPU-minutes."]}}